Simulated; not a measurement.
{"formula": "In5Br4Cl", "space_group": "R-3m", "property": "band gap", "method": {"name": "HSE06, without phonons or spin–orbit coupling, but for the values that name the coupling", "program": "dft", "known_error": "In our tests on 31 oxides and halides of Zn, Cd, Ga, In, Ge, Sn or Sb, HSE06's gap was nearly always narrower than the measured one, by 0.55 eV on average."}, "notes": ["Coordinates of k are in the reciprocal axes of the conventional cell."], "structure": {"cell": {"a": 4.644, "c": 55.133}, "sites": [["In", "3a", 0, 0, 0], ["In", "6c", 0, 0, 0.1969], ["In", "6c", 0, 0, 0.4016], ["Br", "6c", 0, 0, 0.1024], ["Br", "6c", 0, 0, 0.2992], ["Cl", "3b", 0, 0, 0.5]], "relaxed_in": "r²SCAN+rVV10", "starting_structure": "a calculated one from the Alexandria database"}, "values": {"band_gap_eV": 1.56, "gap_type": "indirect, but nearly direct", "valence_top_at": "zone-boundary point k = (0.5, 0, 0.5)", "conduction_bottom_at": "zone-boundary point k = (0, 0, 1.5)", "least_direct_gap_eV": 1.58, "least_direct_gap_at": "zone-boundary point k = (0, 0, 1.5)", "band_gap_with_spin_orbit_eV": 1.53}, "ground_state": {"method": "r²SCAN+rVV10", "program": "dft", "energy_above_hull_meV_per_atom": 80, "band_gap_eV": 1.16, "magnetic_order": "none"}, "notes_on_the_results": {"notes": ["The gap with spin–orbit coupling is HSE06's, less the 0.03 eV that the coupling takes from the gap in r²SCAN on this structure."]}, "run_times": {"this_property": ["HSE06 single point with band energies (10 atoms, 49 k-points, bands at 5 k-points): 36 s on 16 vCPUs (Intel Xeon).", "r²SCAN single point, 2 runs (10 atoms): 11 s (25 k-points) and 16 s (128 k-points) on 4 vCPUs (Intel Xeon).", "r²SCAN single point with band energies, 2 runs (10 atoms, 25 k-points): 25 s (bands at 35 k-points) and 30 s (bands at 55 k-points) on 4 vCPUs (Intel Xeon).", "r²SCAN+SOC single point with band energies (10 atoms, 25 k-points, with a search for the band edges over many further k-points): 11 s on 16 vCPUs (Intel Xeon).", "Together these used 18 vCPU-minutes.", "Of these, the runs added for a study of the band edges with spin–orbit coupling (methods run: r²SCAN, r²SCAN+SOC) used 8.4 vCPU-minutes.", "A calculation may also rest on runs that weren't added for it."]}}